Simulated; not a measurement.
{"formula": "Pt2TiAl", "space_group": "I4/mmm", "property": "relaxed structure and formation energy", "method": {"name": "r²SCAN", "program": "our DFT code", "known_error": "On alloys and other crystals with few anions or none in our tests, it missed measured formation enthalpies by 0.05 eV per atom and volumes by 1.5% on average. Its competing phases and elements may have used any of our builds. Put on one zero, their energies agreed within 0.13 meV per atom in nine of ten, but about one magnetic run in fifty ended in another state."}, "notes": ["A learned potential took the relaxation's first steps, and DFT finished it. No distortion of lower symmetry was looked for, except any that an order of spins or orbitals brings, so the crystal may be unstable against one.", "The values with spin–orbit coupling rest on a further run, with no atom moved. All the others leave it out. In our tests on six compounds, our DFT code and VASP differed by 0.01 eV per atom on average in the coupling's effect on the formation energy.", "The hull is built from a list of measured and predicted phases of these elements, in the same method. Most of those were relaxed by a learned potential and then loosely by DFT, which in a few left the potential's cell as it was.", "In our tests the cohesive energies of 22 transition metals missed by 0.4 eV per atom on average, and a compound carries its elements' errors in proportion.", "The states at the Fermi level are averaged over about 0.1 eV.", "The formation energy is relative to fcc Pt, ω-Ti (lower in r²SCAN than its usual form) and fcc Al."], "values": {"formation_energy_eV_per_atom": -1.024, "energy_above_hull_meV_per_atom": 34, "cohesive_energy_eV_per_atom": 5.93, "band_gap_eV": 0.0, "states_at_fermi_level_per_eV_per_atom": 0.72, "unenhanced_sommerfeld_coefficient_mJ_per_K2_per_mol_of_atoms": 1.69, "density_g_per_cm3": 12.76, "volume_Å3_per_atom": 15.13, "magnetic_order": "none", "formation_energy_with_spin_orbit_eV_per_atom": -1.003, "band_gap_with_spin_orbit_eV": 0.0, "states_at_fermi_level_with_spin_orbit_per_eV_per_atom": 0.72, "dimensions_of_bonding": 3, "is_polar": false, "nearest_neighbours_Å": {"Pt–Al": 2.71, "Pt–Ti": 2.71}, "neighbours": {"Pt": "4 Ti at 2.71 Å, 4 Al at 2.71 Å and 2 Pt at 2.80 Å", "Ti": "8 Pt at 2.71 Å and 2 Al at 2.80 Å", "Al": "8 Pt at 2.71 Å and 2 Ti at 2.80 Å"}, "lowest_mixture_of_other_formulas": [{"formula": "PtAl", "space_group": "P2_13", "share_of_atoms": 0.5, "formation_energy_eV_per_atom": -1.11, "structure_is_from": "the Materials Project"}, {"formula": "TiPt", "space_group": "P2_1/m", "share_of_atoms": 0.5, "formation_energy_eV_per_atom": -1.005, "structure_is_by_analogy": true}], "energy_above_that_mixture_meV_per_atom": 34}, "structure": {"cell": {"a": 4.648, "c": 5.6}, "sites": [["Pt", "4d", 0, 0.5, 0.25], ["Ti", "2a", 0, 0, 0], ["Al", "2b", 0, 0, 0.5]], "relaxed_in": "r²SCAN", "before_relaxation": {"source": "a calculated one from the Alexandria database", "space_group": "Fmmm", "cell": {"a": 5.627, "b": 6.44, "c": 6.795}, "sites": [["Pt", "8f", 0.25, 0.25, 0.25], ["Ti", "4a", 0, 0, 0], ["Al", "4b", 0, 0, 0.5]]}}, "notes_on_the_results": {"notes": ["The crystal's relaxation began in space group Fmmm with 4 atoms in the primitive cell, and ended within 0.03 Å of the higher symmetry of space group I4/mmm.", "Another structure of this formula, one built by analogy with a form of TiPt₂Zn, in space group Pmmn, lies 30 meV per atom below the crystal. That structure has a formation energy of −1.053 eV per atom and 15.0 Å³ per atom, and is listed with 8 atoms in its primitive cell. On its own mesh of k-points, that structure's gap is zero in r²SCAN.", "No lower state came from starting with parallel or opposed spins."]}, "run_times": {"relaxation_and_ground_state": ["The learned potential PET-MAD, first guess at the structure, which DFT may not use (4 atoms): 11 s on 4 vCPUs (AMD EPYC).", "Our DFT code, r²SCAN single point, 7 runs: from 6 s (4 atoms, 8×8×8 k-mesh, light settings) to 22 s (8 atoms, 256 k-points, spin-polarised, light settings) on 4 vCPUs (Intel Xeon), summing to 93 s.", "Our DFT code, r²SCAN single point (8 atoms, 256 k-points, spin-polarised, light settings): 12 s on 16 vCPUs (Intel Xeon).", "Our DFT code, r²SCAN relaxation (4 atoms, 588 k-points, 10 steps): 30 s on 4 vCPUs (Intel Xeon).", "Our DFT code, r²SCAN relaxation (4 atoms, 3,456 k-points, 5 steps): 18 s on 16 vCPUs (Intel Xeon).", "Our DFT code, r²SCAN single point with band energies (4 atoms, 9×9×9 k-mesh, bands at 535 k-points): 20 s on 4 vCPUs (Intel Xeon).", "Our DFT code, r²SCAN single point with density of states (4 atoms, 13×13×13 k-mesh): 26 s on 4 vCPUs (Intel Xeon).", "Our DFT code, r²SCAN+SOC single point with density of states (4 atoms, 13×13×13 k-mesh): 21 s on 16 vCPUs (Intel Xeon).", "Together these used 26 vCPU-minutes."]}}